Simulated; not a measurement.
{"formula": "ScZrCu3", "space_group": "C2/m", "property": "Bader charges", "method": {"name": "r²SCAN, with Bader's analysis of the density", "program": "our DFT code", "known_error": "In our tests on over 100 crystals, our DFT code's and VASP's mean charges of an element differed by 0.01 e in the median, and by about 0.3 e at most, in perchlorates, where our DFT code's match a calculation with all the electrons."}, "notes": ["Sites are numbered by element in the order of the structure's list, and are given only where an element's atoms differ by 0.05 e or more.", "A Bader charge is not an oxidation state: in a salt it's usually smaller, and in an alloy it also counts how the atoms share the space.", "Our own script averages the atoms' charges, and gives any maximum of the density on a bond between two like atoms of a non-metal or metalloid to those atoms.", "Electrons between the atoms, as in an electride, count as an atom's unless the density has a maximum there."], "values": {"mean_charges_e": {"Sc": 1.52, "Zr": 1.36, "Cu": -0.96}, "charges_of_unlike_sites_e": {"Cu1": -0.61, "Cu2": -1.33, "Cu3": -0.95}, "mean_basin_volumes_Å3": {"Sc": 11.4, "Zr": 15.6, "Cu": 17.9}}, "structure": {"cell": {"a": 14.526, "b": 4.444, "c": 5.144, "beta": 103.63}, "sites": [["Sc", "4i", 0.1686, 0, 0.2891], ["Zr", "4i", 0.3873, 0, 0.2938], ["Cu", "4i", 0.021, 0, 0.7735], ["Cu", "4i", 0.2372, 0, 0.8465], ["Cu", "4i", 0.4341, 0, 0.8191]], "relaxed_in": "r²SCAN", "starting_structure": "a calculated one from the Alexandria database"}, "ground_state": {"method": "r²SCAN", "program": "our DFT code", "energy_above_hull_meV_per_atom": 94, "magnetic_order": "none"}, "run_times": {"this_property": ["Our DFT code, r²SCAN single point with Bader charges (10 atoms, 648 k-points): 20 s on 16 vCPUs (AMD EPYC)."]}}